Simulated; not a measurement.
{"formula": "CeTe3", "space_group": "Cmcm", "property": "Bader charges", "method": {"name": "r²SCAN+rVV10, with Bader's analysis of the density", "program": "our DFT code", "known_error": "In our tests on over 100 crystals, our DFT code's and VASP's mean charges of an element differed by 0.01 e in the median, and by about 0.3 e at most, in perchlorates, where our DFT code's match a calculation with all the electrons."}, "notes": ["Sites are numbered by element in the order of the structure's list, and are given only where an element's atoms differ by 0.05 e or more.", "A Bader charge is not an oxidation state: in a salt it's usually smaller, and in an alloy it also counts how the atoms share the space.", "Our own script averages the atoms' charges, and gives any maximum of the density on a bond between two like atoms of a non-metal or metalloid to those atoms.", "Electrons between the atoms, as in an electride, count as an atom's unless the density has a maximum there.", "The values leave out spin–orbit coupling.", "The remaining notes are on the crystal's structure and ground state.", "r²SCAN leaves the 4f electron of trivalent Ce at the Fermi level, which can make an insulator a metal. A partly filled 4f shell has several states in r²SCAN, and a calculation can end in one that is up to 0.1 eV per atom above the lowest.", "r²SCAN+rVV10 can give a metal moments that are too large, or that the real one lacks, and can choose the wrong order."], "caution": "The crystal's structure or ground state is in some doubt; see the notes after the results.", "structure": {"cell": {"a": 4.421, "b": 25.991, "c": 4.361}, "sites": [["Ce", "4c", 0, 0.1688, 0.25], ["Te", "4c", 0, 0.2957, 0.25], ["Te", "4c", 0, 0.5719, 0.25], ["Te", "4c", 0, 0.9285, 0.25]], "relaxed_in": "r²SCAN+rVV10", "starting_structure": "a calculated one from the Materials Project"}, "values": {"mean_charges_e": {"Ce": 1.64, "Te": -0.55}, "charges_of_unlike_sites_e": {"Te1": -1.06, "Te2": -0.29, "Te3": -0.29}, "mean_basin_volumes_Å3": {"Ce": 21.2, "Te": 34.7}}, "ground_state": {"method": "r²SCAN+rVV10", "program": "our DFT code", "energy_above_hull_meV_per_atom": 23, "magnetic_order": "ferromagnetic", "kind_of_order_is_decided_in_this_method": false}, "notes_on_the_results": {"notes": ["The remaining notes are on the crystal's structure and ground state.", "The crystal lies 23 meV per atom above another structure of this formula, one from the Materials Project in space group Cmcm, which starts out like this one and relaxes to a lower minimum.", "The magnetic order is undecided, since the lowest states are too close to rank with confidence.", "The magnetic order is in doubt, since the runs that ranked the orders may have filled the orbitals differently.", "An earlier run with moments ended about 25 meV per atom below the ground state that is given, in a state of the electrons that the final runs didn't find again. So the crystal's energy is probably too high by about that, and the differences between its magnetic orders are in doubt."]}, "run_times": {"this_property": ["Our DFT code, r²SCAN+rVV10 single point with Bader charges (8 atoms, 495 k-points, spin-polarised): 2.1 min on 16 vCPUs (AMD EPYC)."]}}